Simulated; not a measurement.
{"material": "amorphous Hf₇₀La₂₃Y₇ oxynitride with 43% N", "nominal_atomic_percent": {"Hf": 27.75, "La": 9.12, "N": 25.95, "O": 34.4, "Y": 2.77}, "how_its_cells_were_made": "The learned potential PET-MAD-S 1.6 cooled 6 melts of about 100 atoms (starting temperature 4400 to 4500 K) at 98 to 300 K/ps, with its pressure corrected to DFT's, to 45% of their starting temperature, and then to 300 K in a few ps. VASP, in r²SCAN+rVV10 without spin, then relaxed each glass's atoms and volume at 0 K. Springs kept the hot anions from pairing. So fast a quench leaves more disorder than a real glass has, and the composition may really crystallise or unmix.", "cell": "Number 2 of 6. One cell's values scatter about the glass's.", "atoms_in_the_cell": {"Hf": 28, "La": 9, "N": 26, "O": 35, "Y": 3}, "structure": {"method": "A learned potential's quench, last relaxed in r²SCAN+rVV10 by our DFT code.", "cubic_cell_side_angstrom": 11.468, "positions_angstrom": {"Hf": [[4.39, 9.23, 2.27], [11.12, 3.56, 8.67], [3.21, 3.76, 9.05], [4.75, 10.36, 5.45], [4.36, 6.02, 2.56], [6.11, 4.47, 7.81], [4.21, 5.9, 5.75], [5.83, 4.28, 11.19], [1.79, 0.64, 9.17], [7.38, 2.07, 2.23], [6.78, 10.69, 0.4], [0.35, 5.59, 2.44], [2.16, 8.13, 4.66], [5.81, 7.72, 8.41], [10.06, 4.06, 0.19], [8.41, 5.82, 9.49], [0.66, 9.43, 10.37], [2.44, 3.65, 1.14], [4.58, 1.25, 0.09], [7.41, 10.01, 6.91], [8.54, 9.18, 9.78], [0.59, 9.3, 2.13], [6.48, 7.43, 0.12], [10.49, 8.17, 4.6], [3.21, 9.29, 8.13], [9.3, 7.94, 1.31], [0.81, 6.47, 7.4], [1.79, 11.24, 5.91]], "La": [[2.42, 0.77, 2.89], [5.28, 2.51, 5.02], [10.61, 9.74, 7.22], [5.26, 0.9, 8.21], [2.72, 6.74, 10.7], [8.34, 1.57, 9.51], [10.22, 0.58, 0.85], [8.06, 5.03, 2.95], [1.42, 3.56, 5.22]], "N": [[4.79, 10.96, 1.2], [4.01, 7.43, 3.87], [3.73, 0.54, 4.96], [6.3, 6.08, 9.86], [8.69, 9.28, 5.52], [5.87, 6.45, 6.76], [3.93, 7.67, 9.07], [4.06, 4.14, 7.01], [3.67, 4.47, 11.05], [8.21, 4.99, 7.57], [5.7, 2.69, 1.09], [7.35, 8.66, 1.61], [7.91, 8.19, 8.12], [0.49, 9.67, 5.09], [7.87, 0.15, 1.97], [5.36, 9.66, 7.51], [0.53, 7.51, 3.24], [7.47, 3.01, 4.09], [0.53, 4.16, 0.86], [6.17, 0.61, 10.38], [2.17, 6.45, 5.91], [6.68, 2.64, 7.03], [2.99, 9.41, 6.04], [8.58, 7.4, 10.93], [10.65, 7.34, 6.52], [9.02, 2.93, 1.51]], "O": [[9.89, 9.23, 2.86], [3.12, 0.07, 7.66], [8.49, 10.96, 8.23], [2.55, 9.63, 2.9], [5.61, 9.7, 3.76], [9.93, 5.93, 1.52], [10.45, 9.01, 9.4], [0.43, 11.28, 2.13], [1.59, 8.53, 0.47], [11.3, 4.52, 3.92], [2.63, 1.7, 0.72], [0.65, 0.01, 7.59], [4.89, 4.84, 4.13], [10.68, 9.22, 0.51], [2.48, 5.63, 2.04], [3.54, 1.69, 9.71], [0.32, 11.41, 10.45], [8.88, 6.74, 4.14], [10.36, 5.12, 9.78], [0.06, 4.56, 6.99], [10.39, 2.46, 10.45], [1.45, 2.64, 8.69], [6.21, 5.64, 1.37], [8.64, 10.96, 10.87], [2.62, 3.13, 3.12], [4.52, 7.6, 1.02], [1.3, 8.25, 8.59], [9.84, 2.35, 7.79], [6.51, 11.43, 5.77], [5.42, 3.4, 9.38], [1.83, 5.28, 8.96], [2.51, 10.27, 9.81], [6.45, 9.1, 10.44], [7.99, 4.15, 10.63], [1.06, 1.35, 4.89]], "Y": [[8.6, 3.17, 6.21], [7.82, 9.97, 3.51], [8.3, 6.88, 6.31]]}}, "density": {"method": "The volume that VASP's r²SCAN+rVV10 gave after the learned potential's quench.", "known_error": "It was 4% from the measured density (root mean square) in 45 oxide glasses and dense films.", "g_per_cm3": 8.19}, "thermal_conductivity": {"method": "Calculated by the harmonic theory of Allen and Feldman, in r²SCAN+rVV10 without spin, by our plane-wave PAW DFT code. That relaxed the cell's atoms again at its volume, to 0.003 eV/Å, and found its force constants by perturbation theory, at 500 eV and Γ. They were interpolated to 4×4×4 wavevectors, with the long-ranged forces of the Born charges. A mode's diffusivity sums its couplings to the others by the heat flux, and we gave that sum's delta function a Gaussian's standard deviation of 1 meV, which is four spacings of the lower half of the modes. The modes have Bose–Einstein statistics, and the structure is frozen at every temperature. Anharmonicity, the long free paths of sound waves, any electrons' heat and a film's interfaces are left out.", "known_error": "It usually reads low, and it failed its check on films. For about 55 bulk oxide glasses at room temperature, it gave a median 0.8 of the measured value, and 0.65 to 1.1 for eight in ten. About a quarter of those were measured as diffusivities, which we multiplied by our own heat capacities. For 19 oxide and nitride films the median was 0.8 too, but that range was 0.5 to 1.6, and it predicted the changes between one laboratory's films no better than assuming none. In–Zn and In–Ga–Zn oxides read 0.45 to 0.75, and no oxide of Hf or Zr could be checked. Other temperatures are nearly unchecked, and the cold values can be much lower still, as Si₃N₄'s was at 100 K.", "at_300_k_w_per_m_k": 0.681, "along_x_y_and_z_at_300_k_w_per_m_k": [0.696, 0.667, 0.68], "by_temperature_w_per_m_k": {"100 K": 0.368, "150 K": 0.485, "200 K": 0.573, "250 K": 0.636, "300 K": 0.681, "400 K": 0.736, "500 K": 0.766, "600 K": 0.785}}, "dielectric_response": {"method": "Perturbation theory in r²SCAN+rVV10 by our DFT code, on a shifted 2×2×2 mesh, with the ions' part from the harmonic modes at Γ. One soft mode can dominate that part in a cell.", "known_error": "These weren't themselves checked against measurements. In 356 oxide cells both constants were a median 2% above those of a method in VASP, whose static constant erred by about 25% against measured oxides. That one was 1.6 to 1.8 times too high for five of nine films with much La or Zr, and only 0.4 to 0.6 of the four highest measured constants, those of Nb₂O₅, SrTa₂O₆, LaLuO₃ and a bismuth borate.", "electronic_dielectric_constant": 5.33, "static_dielectric_constant": 22.9, "mean_born_charges_e": {"Hf": 4.56, "La": 4.21, "N": -3.25, "O": -2.64, "Y": 3.71}}, "notes_on_the_results": {"remarks": ["3 of the 6 melts showed Bragg peaks at first, and ended amorphous only when cooled again, faster."]}, "run_times": ["r²SCAN+rVV10 relaxation, perturbation theory with a field and Allen–Feldman sums in our DFT code (101 atoms): 1,733 s on 16 vCPUs (AMD EPYC)."]}